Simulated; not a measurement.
{"formula": "Pb2ScUS6", "space_group": "P2_1/c", "property": "orbital make-up of the electronic states", "method": {"name": "r²SCAN, with Löwdin's projections of the states", "program": "our DFT code", "known_error": "In our tests on 61 crystals, our DFT code and VASP agreed within 0.05 eV on a centre and 1 point on a share nine times in ten, but another choice of orbitals often changes a share by 10 to 60% of itself, and typically moves a centre by 0.1 eV, or by 0.3 for an early metal's d and 0.7 for a metal's p."}, "notes": ["Our DFT code projects the states on free atoms' orbitals, made orthogonal by Löwdin's method, and our own script averages over energy, so counts and shares are approximate.", "A shell's centre is the mean energy of the middle 80% of its filled states, over all its element's atoms, and its marks are the means around their 10% and 90% points. Its count includes its share of the bonds, so a formally empty shell has one too.", "Energies are from the valence-band top, and states are counted down to −12 eV, or −17 for Pb 6s, Pb 6p, Sc 3d, U 6d and S 3p. A shell may have gaps between its marks, so its centre is a mean and needn't be a level. Weight in a distant band can pull a mark far out, and the centre too.", "In reality the 5f states of U are much changed by spin–orbit coupling and by correlation, which are left out, so their figures are only a rough guide.", "The shares of the highest filled and the lowest empty state are means over any states that are degenerate with them. Those within 0.3 eV can differ, since a flatter band nearby can outweigh that state.", "The rest of the states lies in shells that aren't named, such as most elements' outer s, or in no orbital, as between the atoms. Most metals' empty p shells aren't projected on, so their neighbours' counts and shares take in part of that weight.", "The d shells of Sc and U are wide enough to take in part of the neighbours' states, so their weight in the filled states can be too high.", "These states are calculated without spin–orbit coupling, which would split Pb 6p.", "The remaining notes are on the crystal's structure and ground state.", "A partly filled 5f shell has several states in r²SCAN, and a calculation can end in one that is up to 0.1 eV per atom above the lowest, with another gap and another ranking of the magnetic orders.", "The ground state's moments on uranium are the spins alone, without the orbital moments that spin–orbit coupling brings. The real moments on uranium, and their order, may be quite different, or they may vanish.", "r²SCAN puts the filled 5f levels of uranium too high and the empty ones too low, so the real gap may be much wider than r²SCAN's.", "With spin–orbit coupling a gap in r²SCAN is usually too narrow, so it needn't be nearer the real one than the gap without.", "r²SCAN can choose the wrong magnetic order, or give one to a crystal that really has none."], "caution": "The crystal's structure or ground state is in some doubt; see the notes after the results.", "values": {"filled_shells": {"Pb 6s": {"electrons_per_atom": 2.0, "centre_eV": -6.56, "lower_mark_eV": -8.6, "upper_mark_eV": -1.0}, "Pb 6p": {"electrons_per_atom": 1.4, "centre_eV": null, "lower_mark_eV": null, "upper_mark_eV": -1.3}, "Sc 3d": {"electrons_per_atom": 1.6, "centre_eV": null, "lower_mark_eV": null, "upper_mark_eV": -1.1}, "U 6d": {"electrons_per_atom": 2.6, "centre_eV": null, "lower_mark_eV": null, "upper_mark_eV": -1.3}, "U 5f": {"electrons_per_atom": 2.8, "centre_eV": -0.85, "lower_mark_eV": -2.3, "upper_mark_eV": 0.0}, "S 3p": {"electrons_per_atom": 4.6, "centre_eV": -1.97, "lower_mark_eV": -3.6, "upper_mark_eV": -0.6}}, "shares_within_0.3_eV_of_the_valence_band_top_percent": {"U 5f": 46, "S 3p": 45, "Pb 6s": 6, "U 6d": 1, "Pb 6p": 1, "Sc 3d": 1, "the rest": 1}, "shares_within_0.3_eV_of_the_conduction_band_bottom_percent": {"U 5f": 69, "S 3p": 15, "Sc 3d": 8, "Pb 6p": 3, "the rest": 4}, "shares_of_the_highest_filled_state_percent": {"U 5f": 65, "S 3p": 28, "Pb 6s": 4, "Pb 6p": 1, "the rest": 1}, "shares_of_the_lowest_empty_state_percent": {"U 5f": 67, "Sc 3d": 12, "S 3p": 10, "Pb 6p": 7, "the rest": 4}}, "structure": {"cell": {"a": 6.812, "b": 7.21, "c": 11.965, "beta": 124.16}, "sites": [["Pb", "4e", 0.2248, 0.0717, 0.7463], ["Sc", "2a", 0, 0, 0], ["U", "2d", 0.5, 0, 0.5], ["S", "4e", 0.1339, 0.1956, 0.4468], ["S", "4e", 0.2527, 0.6936, 0.4433], ["S", "4e", 0.3596, 0.0269, 0.2474]], "relaxed_in": "r²SCAN", "starting_structure": "a calculated one from the Alexandria database"}, "ground_state": {"method": "r²SCAN", "program": "our DFT code", "energy_above_hull_meV_per_atom": 18, "magnetic_order": "antiferromagnetic"}, "notes_on_the_results": {"notes": ["Part of Pb 6p lies far down, among the s bands, which pull its lower mark down to −11.7 eV, and can pull its centre too, which comes out at −3.71 eV, so neither is given as a value.", "Part of Sc 3d lies far down, among the s bands, which pull its lower mark down to −9.2 eV, and can pull its centre too, which comes out at −2.74 eV, so neither is given as a value.", "Part of U 6d lies far down, among the s bands, which pull its lower mark down to −12.0 eV, and can pull its centre too, which comes out at −4.63 eV, so neither is given as a value.", "The remaining notes are on the crystal's structure and ground state.", "The ground state's band edges weren't searched for again with spin–orbit coupling, so its gap with that may be too wide."]}, "run_times": {"this_property": ["Our DFT code, r²SCAN single point with density of states (40 atoms, 36 k-points, 200-point k-mesh for the density of states, spin-polarised): 3.0 min on 16 vCPUs (AMD EPYC)."]}}